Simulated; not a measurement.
{"formula": "InSiSe3", "space_group": "P-31m", "property": "barrier to an ion's migration", "of": {"ion": "Se", "charge": -2, "mechanism": "vacancy", "path": "the easiest"}, "method": {"name": "HSE06 in a supercell, on paths from nudged elastic bands in the learned potential PET-OMat", "program": "The DFT code, with UPET 0.3.1 and ASE 3.30 for the paths", "known_error": "In our tests on 21 barriers of charged defects in insulators, nearly all of them vacancies, HSE06 missed the measured one by 0.16 eV on average and was too low in 17, where r²SCAN missed by 0.13 eV."}, "notes": ["The barrier is the least energy, above the lowest form of one isolated vacancy, at which the hops that were found join into an endless path. The energy to make the vacancy, its binding to other defects, and zero-point motion are left out.", "The potential's own figures and the size corrections come from structures that the learned potential PET-OMat relaxed and DFT didn't. The potential was trained on PBE, and has no notion of charge.", "Each energy has its own size correction, for the strain between the defect and its periodic copies, which the potential finds in a cell of 180 atoms. By a sum over point charges, the charge's interaction with its copies makes the barrier too high by about 0.7 eV divided by the static permittivity, which wasn't calculated.", "HSE06 samples the supercell's whole zone with one special k-point.", "Within one search, any second potential only recalculates the energies, with no atom moved, and its figures aren't given here.", "The search follows a limited number of forms and hops, and can miss a lower path.", "Fixed settings of the search for hops, unless a run says otherwise: BFGS relaxes the defect's forms to 0.015 eV/Å or for 150 steps, whichever comes first. Each hop is first relaxed halfway along, in up to 5 of the roomiest ways past the atoms in between. Only hops that may bear on a barrier, and a few more, get a band, by one of those ways. Another way gets one only if its middle lies below that band's top, so a lower way can be missed. A band starts with 5 to 9 images between its ends, and has springs of 1 eV/Å² and the improved tangent. FIRE moves it to 0.3 eV/Å or for 25 steps, and then, with its top image climbing and looser limits for the others, to 0.04 eV/Å or for 80 steps. A band that passes a resting place is split there. A top image that hasn't settled is then moved on its own, by BFGS. A hop is given up if its ends relax to other places, if over 0.12 eV/Å is left on its top image, or if an atom jumps over 2.2 Å between images. In a larger cell BFGS relaxes each form and saddle to 0.01 eV/Å or for 110 steps, with a saddle kept from moving along its unstable mode, or along its band if none is found. It counts as lost there if its fastest atom's distance to one of its 4 nearest neighbours changes by over 0.3 Å. Any band still running 120 minutes into the search is stopped, and so is any relaxation at 180 minutes.", "Fixed settings of the denser bands in PET-OMat: up to 12 hops that still have no saddle, and may decide the easiest path or the barrier that was asked for, get such bands from two starts, and keep the lower. Those have 7 to 35 images between their ends, whatever number the run has set, and springs of 5 eV/Å². FIRE moves them whole for up to 250 steps, and only then do their top images climb, by BFGS. They are given up 220 minutes into the search, and in this potential the search's other two limits on time are 180 minutes longer than usual.", "Fixed settings of DFT's correction of a hop: it takes up to 10 quasi-Newton steps, which start from the potential's force constants and move no atom over 0.2 Å. They end once the next is predicted to change the energy by under 0.02 eV, or 0.06 after the last that is allowed, and that change is added. A saddle whose first forces reach 0.15 eV/Å (rms) is also tested by a step off it, if any step is left. HSE06 takes its own such steps after the semilocal functional's, from that one's geometry and force constants wherever it has settled the cell.", "The remaining notes are on the crystal's structure and ground state.", "The gap in r²SCAN+rVV10 is typically 20 to 30% too narrow, by our tests."], "structure": {"cell": {"a": 6.519, "c": 6.788}, "sites": [["In", "2c", "1/3", "2/3", 0], ["Si", "2e", 0, 0, 0.1677], ["Se", "6k", 0.3362, 0, 0.2608]], "relaxed_in": "r²SCAN+rVV10", "starting_structure": "a calculated one, made by putting other elements into a structure from the Materials Project or the Crystallography Open Database and relaxing it with the learned potential PET-OMat"}, "values": {"barrier_eV": 1.83, "path_crosses_the_crystal": "in the ab plane", "hops_calculated_in_DFT": [{"between": "two Se sites", "length_Å": 3.75, "direction": "along ⟨1 −1 0⟩", "saddle_above_the_lowest_form_eV": 1.83}], "neighbours_of_the_moving_ion": {"at_the_limiting_saddle": "2 In at 2.56 to 2.67 Å and 2 Si at 3.18 to 3.56 Å", "nearest_other_atom_there": "Se at 3.45 Å", "nearest_In_there_had_they_not_moved": "2.16 to 2.71 Å", "nearest_In_when_it_is_on_its_lattice_site": "2 at 2.80 Å"}, "size_correction_in_the_barrier_eV": 0.03, "by_the_learned_potential_alone": {"barrier_eV": 1.4, "energies_along_the_limiting_hop_without_size_correction_eV": [0.0, 0.04, 0.28, 0.65, 1.1, 1.37, 0.68, 0.07, 0.01], "limiting_hop_bows_by_Å": 0.3}}, "ground_state": {"method": "r²SCAN+rVV10", "program": "dft", "energy_above_hull_meV_per_atom": 0, "magnetic_order": "none"}, "notes_on_the_results": {"notes": ["The supercell has 60 atoms and repeats every 11.3 Å, with the crystal's lattice held. The vacancy is made by removing Se²⁻, against a uniform background charge, so no polaron goes with it. Se has covalent bonds here, so a real vacancy may take a lower charge. The lattice is r²SCAN+rVV10's, and HSE06's own could give another barrier. Nothing is added to HSE06 for the dispersion forces that the ground state's method has. PET-MAD was tried first, but didn't reach the saddle of a hop that might decide the barrier. The potential has no notion of charge, so its own energies may be those of another charge.", "For comparison, r²SCAN+rVV10 by the DFT code puts the limiting saddle 1.71 eV above the same form of the vacancy, with the same correction for the cell's size, where HSE06 has 1.83.", "On the vacancy as r²SCAN+rVV10 had relaxed it, HSE06 found forces of 0.12 eV/Å (rms), and took 1 step, which moved atoms by up to 0.07 Å. On the saddle as r²SCAN+rVV10 had relaxed it, HSE06 found forces of 0.12 eV/Å (rms), and took 2 steps, which moved atoms by up to 0.11 Å.", "Of 10 candidate hops, the potential has a finished band for 7. With no correction for the cell's size, it has the limiting hop's top at 1.37 eV. The lowest hops that this calculation left to the potential are one of 3.80 Å along ⟨1 −1 0⟩, with its top at 1.63 eV; one of 5.46 Å in the bc plane, at 1.73 eV; one of 4.13 Å in the bc plane, at 2.12 eV. Those with no finished band include one of 5.59 Å in the ac plane, whose roughly relaxed middle lies at 3.15 eV."]}, "run_times": {"this_property": ["HSE06 single point, 6 runs: from 10 s (10 atoms, 3×3×3 k-mesh) to 86 s (59 atoms, 1 k-point, charged cell) on 16 vCPUs (AMD EPYC), summing to 6.6 min.", "r²SCAN+rVV10 single point, 13 runs: from 5 s (10 atoms, 3×3×3 k-mesh) to 37 s (59 atoms, 1 k-point, charged cell) on 4 vCPUs, summing to 6.7 min.", "The learned potential PET-MAD, relaxations and nudged elastic bands for a vacancy's hops, then single points of the smaller cell in PET-OMat (59 atoms, at least 7 paths, minima and saddles relaxed again with 179 atoms): 59 min on 16 vCPUs (AMD EPYC).", "The learned potential PET-OMat, relaxations and nudged elastic bands for a vacancy's hops, then single points of the smaller cell in PET-MAD (59 atoms, at least 7 paths, minima and saddles relaxed again with 179 atoms): 14 min on 16 vCPUs (AMD EPYC).", "The learned potential PET-OMat, finite-difference Hessian to precondition DFT's steps, 2 runs (59 atoms): 36 to 38 s each on 4 vCPUs (AMD EPYC).", "Together these used 22 vCPU-hours."]}}